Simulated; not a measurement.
{"reaction": "Ir(EtCp)(chd) + H2 → IrH(chd) + EtCpH", "what": "Exchange of EtCp in (1,3-cyclohexadiene)(ethylcyclopentadienyl)iridium with H2, in the gas", "ligands": {"EtCp": "ethylcyclopentadienyl", "chd": "1,3-cyclohexadiene"}, "about": "Each species is calculated as one uncharged molecule in vacuum, in its lowest form found, whatever its form in a real solid, liquid or vapour. Molecules are chosen to fill series, and some have never been made.", "series": ["Exchange of X in Ir(chd)X with H2, in the gas"], "method": {"program": "The DFT code, in Gaussian basis sets, with all electrons and scalar relativity (X2C).", "structures": "Shapes, conformers and spins were searched with the learned potential OrbMol-v2. The lowest few of each spin were then relaxed in PBE0-D3(BJ), which also gave the harmonic vibrations. That used x2c-TZVPPall on C and H, and the energies' basis on other atoms.", "energies": "Single points on those structures, each with a search for lower electronic states, in x2c-TZVPPall (quadruple zeta from K on) with added diffuse functions, and with no counterpoise correction. Open shells are unrestricted, and so is a singlet where that lowers it. Each species has the spin that is lowest in ωB97M-V, which is the main method. ωB97M(2) is a double hybrid. Its second-order term can fail badly for a partly filled d shell, above all in the first row.", "CCSD(T)": "On restricted Hartree–Fock orbitals, in x2c-TZVPPall, plus MP2's change on going to x2c-QZVPPall with added diffuse functions. Hf to Hg instead have cc-pwCVTZ-PP and cc-pwCVQZ-PP, with core potentials. The valence is correlated, with any shells just under it, and the rest is frozen. It isn't extrapolated to a complete basis.", "thermal_terms": "An ideal gas at 1 bar, of rigid rotors with PBE0-D3(BJ)'s unscaled harmonic vibrations. The entropy of modes under about 100 cm⁻¹ is damped by Grimme's formula. Only one conformer counts, so entropies and free energies of floppy molecules are rough. All the methods share these terms, and the spin–orbit shift.", "charges_and_bond_orders": "Intrinsic charges and spin populations come from the DFT code's own form of intrinsic atomic orbitals, and bond orders are Wiberg–Mayer indices in similar orbitals.", "spin_orbit_coupling": "Its shift is that of self-consistent two-component PBE0, in a triple-zeta basis with spin–orbit core potentials on heavy atoms. A light degenerate radical has its first-order lowering instead, and a free F, Cl or Br atom has its hydride's shift plus that lowering (an atom's from the DFT code's built-in PBE atom)."}, "check_against_measurements": "This reaction counts as unchecked, as the check had too few cases like it. On 30 measured exchange enthalpies (nearly all the mean, per ligand, of replacing all of a centre's halides, methyls or hydrides with HF or water), ωB97M-V is off by a mean of 5 kJ/mol (11%), and passes the marks that were set beforehand.", "check_of_the_search": "Of 139 random reactions that were searched again, with 2.5 times the effort and other random starts, 0 of 263 species and 2 of 32 saddles came out over 4 kJ/mol lower. The largest fall in a barrier was 41 kJ/mol (13%). The reaction enthalpies moved by a mean of 0.1 kJ/mol (0.04%). That leaves out 1 whose repeat hadn't ended.", "products_less_reactants": {"enthalpy_at_298_K_kJ_per_mol": {"ωB97M-V": 255.4, "PBE0-D3(BJ)": 246.9, "r²SCAN-D4": 237.2, "ωB97M(2)": 280.4, "CCSD(T)": 254.3}, "agreement": "The 5 values agree on its sign. They span 43 kJ/mol, or 17% of ωB97M-V's.", "its_parts_kJ_per_mol": {"ωB97M-V electronic energy": 252.0, "spin–orbit shift": -3.8, "PBE0-D3(BJ) zero-point energy": 12.4, "heating to 298 K": -5.1}, "PBE0-D3(BJ)_entropy_at_298_K_J_per_mol_K": 82, "ωB97M-V_Gibbs_energy_at_1_bar_kJ_per_mol": {"298 K": 231, "500 K": 213, "700 K": 197}, "D3(BJ)_dispersion's_part_of_PBE0's_value_kJ_per_mol": 22.0}, "barrier": {"path": "One step, in the reactant's spin, in which one molecule of the co-reactant binds to the centre, and passes a hydrogen to the leaving ligand's donor atom. No other mechanism was searched, and one may be faster. Oxidative addition followed by reductive elimination, a common path on a centre with d electrons to spare, wasn't searched.", "search": "It's the lowest found in 32 tries with the learned potential OrbMol-v2, refined in PBE0-D3(BJ). Only the potential's own saddle, which lies close by, was followed downhill to both sides.", "check_against_measurements": "This kind of step is unchecked, as the check had no such case. A check on 9 measured activation energies (of β-hydride elimination from alkyls of B, Al and Ga, and of the decay of SiH4, Si2H6 and GeH4) missed its marks, as only 5 gave a saddle in PBE0. With ωB97M-V added for such saddles, 9 of the same cases give one, and ωB97M-V is off by a mean of 10 kJ/mol (6.3%), and most on Si2H6, whose saddle lies under its products. Its changes between like molecules are 83% off, and too few are clear for a verdict.", "notes": ["In enthalpy the saddle lies below the separate products, so parting those takes more than this barrier."], "from_the_separate_reactants_to_the_saddle_without_tunnelling": {"enthalpy_at_298_K_kJ_per_mol": {"ωB97M-V": 165.6, "PBE0-D3(BJ)": 148.2, "r²SCAN-D4": 132.5, "ωB97M(2)": 166.8, "CCSD(T)": 159.1}, "agreement": "The 5 values agree on its sign. They span 34 kJ/mol, or 21% of ωB97M-V's.", "its_parts_kJ_per_mol": {"ωB97M-V electronic energy": 164.0, "spin–orbit shift": -1.3, "PBE0-D3(BJ) zero-point energy": 8.8, "heating to 298 K": -5.9}, "PBE0-D3(BJ)_entropy_at_298_K_J_per_mol_K": -112, "ωB97M-V_Gibbs_energy_at_1_bar_kJ_per_mol": {"298 K": 199, "500 K": 222, "700 K": 246}, "D3(BJ)_dispersion's_part_of_PBE0's_value_kJ_per_mol": -6.6}, "saddle_in_PBE0-D3(BJ)": {"imaginary_wavenumber_cm⁻¹": 620, "breaking": [{"bond": "H–H", "length_Å": 1.933, "order": 0.05}, {"bond": "Ir–C", "length_Å": 2.408, "order": 0.22}], "forming": [{"bond": "C–H", "length_Å": 1.714, "order": 0.34}, {"bond": "Ir–H", "length_Å": 1.583, "order": 0.65}], "moving_hydrogen's_intrinsic_charge_e": 0.01, "centre's_intrinsic_charge_e": 0.72, "atoms_Å": "Ir 0.000 0.000 0.000; C -0.728 0.588 2.219; C -1.644 -0.118 1.336; C -2.998 0.369 0.926; C -4.035 0.116 2.014; C -1.194 -1.463 1.382; C -0.338 -1.613 2.555; C -0.092 -0.393 3.089; H -0.876 1.628 2.481; H -3.302 -0.130 0.002; H -2.951 1.438 0.706; H -5.017 0.486 1.713; H -3.756 0.616 2.944; H -4.124 -0.951 2.228; H -1.715 -2.285 0.909; H 0.084 -2.552 2.884; H 0.600 -0.158 3.883; C 1.315 2.076 -1.856; C -0.140 2.531 -1.771; C -1.062 1.368 -1.526; C -0.808 0.078 -2.019; C 0.563 -0.356 -1.979; C 1.448 0.633 -1.431; H 1.697 2.187 -2.878; H 1.949 2.699 -1.223; H -0.270 3.257 -0.965; H -0.442 3.044 -2.692; H -2.102 1.625 -1.358; H -1.603 -0.612 -2.274; H 0.864 -1.343 -2.301; H 2.464 0.303 -1.247; H 1.169 -0.781 0.728; H 0.557 1.000 1.162"}}, "rates": {"method": "Transition-state theory for this one path, with no tunnelling or recrossing, for a free precursor molecule in 100 Pa of the co-reactant. It's capped where the step or its reverse would outrun the collisions of hard spheres 5 Å across. Oxidative addition followed by reductive elimination, a common path on a centre with d electrons to spare, wasn't searched. It's the forward rate alone, in the high-pressure limit, so a small molecule at a reactor's pressure can be far slower, and a surface far faster. The rates aren't checked against measurements, and an error of 10 kJ/mol changes one 8-fold at 300 °C. The methods share their entropies, whose error can be tenfold too, and isn't in the spread.", "200 °C": {"log10_of_the_rate_per_s": {"ωB97M-V": -17.2, "PBE0-D3(BJ)": -16.2, "r²SCAN-D4": -15.1, "ωB97M(2)": -19.9, "CCSD(T)": -17.0}, "spread_across_methods_in_powers_of_ten": 4.8, "in_ωB97M-V": {"set_by": "the products' parting", "ΔH_kJ_per_mol": 252, "log10_of_the_prefactor_of_exp(−ΔH/RT)_per_s": 10.6}}, "300 °C": {"log10_of_the_rate_per_s": {"ωB97M-V": -12.3, "PBE0-D3(BJ)": -11.5, "r²SCAN-D4": -10.6, "ωB97M(2)": -14.6, "CCSD(T)": -12.2}, "spread_across_methods_in_powers_of_ten": 3.9, "in_ωB97M-V": {"set_by": "the products' parting", "ΔH_kJ_per_mol": 250, "log10_of_the_prefactor_of_exp(−ΔH/RT)_per_s": 10.5}}, "400 °C": {"log10_of_the_rate_per_s": {"ωB97M-V": -8.9, "PBE0-D3(BJ)": -8.2, "r²SCAN-D4": -7.5, "ωB97M(2)": -10.8, "CCSD(T)": -8.8}, "spread_across_methods_in_powers_of_ten": 3.3, "in_ωB97M-V": {"set_by": "the products' parting", "ΔH_kJ_per_mol": 248, "log10_of_the_prefactor_of_exp(−ΔH/RT)_per_s": 10.4}}}, "species": [{"species": "Ir(EtCp)(chd)", "name": "(1,3-cyclohexadiene)(ethylcyclopentadienyl)iridium", "formula": "C13H17Ir", "spin": "singlet", "spins_tried": ["singlet", "triplet"], "starts_relaxed": {"by the learned potential": 62, "by DFT, until clearly higher": 5}, "in_PBE0-D3(BJ)": {"bonds_to_the_centre": [{"ligand": "EtCp", "count": 1, "binds": "by 5 of its 5 possible donor atoms", "distances_Å": {"Ir–C": [2.177, 2.182, 2.202, 2.246, 2.247]}, "sum_of_those_bonds'_orders": 1.39, "ligand's_intrinsic_charge_e": -0.35}, {"ligand": "chd", "count": 1, "binds": "by 4 of its 4 possible donor atoms", "distances_Å": {"Ir–C": [2.104, 2.105, 2.121, 2.123]}, "sum_of_those_bonds'_orders": 1.97, "ligand's_intrinsic_charge_e": -0.41}], "angles_degrees": {"EtCp–Ir–chd": [175]}, "centre's_charge_e": {"intrinsic": 0.76, "Bader": 0.54}, "dipole_moment_D": 1.1, "highest_filled_level_eV": -5.66, "orbital_gap_eV": 5.46, "zero_point_energy_kJ_per_mol": 699.5, "entropy_at_298_K_J_per_mol_K": 473, "strongest_harmonic_infrared_bands_[cm⁻¹,km/mol]": [[837, 26], [3015, 30], [3030, 154], [3088, 36], [3138, 72]], "atoms_Å": "Ir 0.000 0.000 0.000; C -0.084 0.436 2.131; C -1.419 0.202 1.672; C -2.571 1.151 1.741; C -2.181 2.618 1.703; C -1.488 -1.153 1.225; C -0.211 -1.753 1.391; C 0.663 -0.770 1.931; H 0.287 1.346 2.573; H -3.127 0.945 2.663; H -3.256 0.926 0.919; H -3.066 3.254 1.723; H -1.611 2.841 0.800; H -1.564 2.888 2.562; H -2.369 -1.631 0.826; H 0.055 -2.765 1.133; H 1.704 -0.914 2.177; C 1.732 2.075 -1.420; C 0.299 2.526 -1.700; C -0.648 1.366 -1.491; C -0.352 0.085 -2.072; C 0.988 -0.339 -1.827; C 1.740 0.609 -1.048; H 2.379 2.245 -2.288; H 2.163 2.648 -0.596; H 0.016 3.344 -1.033; H 0.197 2.912 -2.721; H -1.701 1.635 -1.475; H -1.080 -0.556 -2.554; H 1.342 -1.321 -2.111; H 2.688 0.244 -0.663"}}, {"species": "H2", "name": "hydrogen", "formula": "H2", "smiles": "[H][H]", "spin": "singlet"}, {"species": "IrH(chd)", "name": "(1,3-cyclohexadiene)hydridoiridium", "formula": "C6H9Ir", "spin": "singlet", "spins_tried": ["singlet", "triplet"], "starts_relaxed": {"by the learned potential": 46, "by DFT, until clearly higher": 5}, "in_PBE0-D3(BJ)": {"bonds_to_the_centre": [{"ligand": "H", "count": 1, "distances_Å": {"Ir–H": 1.642}, "bond_order": 0.72, "relaxed_force_constant_N_per_m": 238, "ligand's_intrinsic_charge_e": -0.32}, {"ligand": "chd", "count": 1, "binds": "by 4 of its 4 possible donor atoms", "distances_Å": {"Ir–C": [2.035, 2.035, 2.161, 2.162]}, "sum_of_those_bonds'_orders": 2.39, "ligand's_intrinsic_charge_e": -0.08}], "angles_degrees": {"H–Ir–chd": [149]}, "centre's_charge_e": {"intrinsic": 0.4, "Bader": 0.36}, "dipole_moment_D": 2.41, "highest_filled_level_eV": -6.13, "orbital_gap_eV": 4.35, "zero_point_energy_kJ_per_mol": 346.0, "entropy_at_298_K_J_per_mol_K": 347, "strongest_harmonic_infrared_bands_[cm⁻¹,km/mol]": [[317, 31], [543, 72], [870, 42], [2072, 233], [3042, 56]], "atoms_Å": "Ir 0.000 0.000 0.000; H -1.066 -0.599 -1.096; C 2.609 -0.912 -0.908; C 2.438 0.489 -1.509; C 1.435 1.269 -0.688; C 1.570 1.278 0.759; C 1.723 0.003 1.304; C 1.716 -1.051 0.305; H 2.330 -1.676 -1.636; H 3.649 -1.109 -0.624; H 3.388 1.035 -1.546; H 2.071 0.422 -2.534; H 1.091 2.196 -1.139; H 1.387 2.148 1.377; H 1.667 -0.176 2.371; H 1.606 -2.065 0.683"}}, {"species": "EtCpH", "name": "1-ethylcyclopentadiene", "formula": "C7H10", "smiles": "CCC1=CC=CC1", "spin": "singlet"}], "run_times": ["search over shapes, conformers and spins, with the learned potential OrbMol-v2, 4 runs (2 to 31 atoms): 10 to 451 s each on 4 vCPUs (AMD EPYC).", "PBE0-D3(BJ) relaxations and vibrations, in the DFT code (31 atoms): 825 s on 16 vCPUs (AMD EPYC).", "single points in four functionals, with PBE0's charges and bond orders, in the DFT code, 2 runs (31 to 33 atoms): 257 to 331 s each on 16 vCPUs (AMD EPYC).", "PBE0-D3(BJ) relaxations and vibrations, in the DFT code (2 atoms): 3 s on 4 vCPUs (AMD EPYC).", "single points in four functionals, with PBE0's charges and bond orders, in the DFT code (2 atoms): 10 s on 4 vCPUs (AMD EPYC).", "PBE0-D3(BJ) relaxations and vibrations, in the DFT code, 2 runs (16 to 17 atoms): 26 to 534 s each on 8 vCPUs (AMD EPYC).", "single points in four functionals, with PBE0's charges and bond orders, in the DFT code, 2 runs (16 to 17 atoms): 40 to 381 s each on 8 vCPUs (AMD EPYC).", "PBE0 single points without and with spin–orbit coupling, in the DFT code, 2 runs (31 to 33 atoms): 25 to 26 s each on 16 vCPUs (AMD EPYC).", "CCSD(T) in a triple-zeta basis, and MP2 in a quadruple-zeta one, in the DFT code, 2 runs (31 to 33 atoms): 117 to 142 s each on one H200.", "PBE0 single points without and with spin–orbit coupling, in the DFT code, 2 runs (2 to 17 atoms): 3 to 6 s each on 4 vCPUs (AMD EPYC).", "CCSD(T) in a triple-zeta basis, and MP2 in a quadruple-zeta one, in the DFT code (2 atoms): 3 s on 4 vCPUs (AMD EPYC).", "PBE0 single points without and with spin–orbit coupling, in the DFT code (16 atoms): 14 s on 8 vCPUs (AMD EPYC).", "CCSD(T) in a triple-zeta basis, and MP2 in a quadruple-zeta one, in the DFT code, 2 runs (16 to 17 atoms): 94 to 280 s each on 16 vCPUs (AMD EPYC).", "search for the saddle point, with the learned potential OrbMol-v2 (33 atoms): 1,087 s on 4 vCPUs (AMD EPYC).", "PBE0-D3(BJ) saddle search and vibrations, in the DFT code (33 atoms): 325 s on 16 vCPUs (AMD EPYC)."]}